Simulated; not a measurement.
{"material": "AlN with Dy on 16.7% of the cation sites, stress-free", "series": ["AlN with 8 X on cation sites, in a cell of 48 formula units, stress-free: the element X changes", "AlN with n Dy on cation sites, in a cell of 48 formula units, stress-free: the number n changes"], "method": "Plane-wave PAW DFT in our DFT code, with static nuclei, in a neutral periodic cell of 48 formula units, Al40Dy8N48. Structures were searched with the learned potential PET-MAD, which also proposed the steps, and relaxed on r²SCAN+rVV10's forces at the k-point (¼, ¼, ¼). Values in r²SCAN, PBEsol and LDA are each relaxed again in that functional, on its own lattice, and HSE06's are single points on the r²SCAN+rVV10 structures. Energies, gaps and charges are taken on four k-points that include Γ, after a search for lower electronic states, which also tries spin in the main method, and in the others if the gap is narrow. A gap is between the last filled and the first empty level there, a defect's included. The smooth cutoff is centred at 570 eV, or 510 eV in HSE06. The cell's size and c/a are free, and it keeps its hexagonal or cubic shape. The cations are in one fixed quasi-random arrangement. The 4f shell of Dy is held in the core. Coordinations are Hoppe's effective ones, with their weighted bond lengths. The layered structure is the wurtzite's own cell, relaxed with each column's mean buckling held at zero, so it needn't be a minimum. Rock salt and zinc blende have a quasi-random arrangement of their own. Two cells' levels are lined up by the mean electrostatic potential at their N atoms. There is no vibrational, surface or interface energy.", "known_errors": ["The checks against measurements give mean differences, for r²SCAN+rVV10 unless another method is named. Our marks were set beforehand. A value's is in brackets, and changes between compositions or stresses have to be within 50% of their size, with 80% going the right way.", "The lattice constant a, against AlScN and GaScN films: 0.8% off on 13 values (mark 1%); the changes are 31% off; 9 of 9 go the right way. This met our marks.", "The ratio c/a, against AlScN, AlBN, GaScN and ZnMgO films: 0.9% off on 20 values (mark 1.5%); the changes are 33% off; 12 of 12 go the right way. This met our marks.", "The HSE06 gap, against AlScN, AlBN, AlYN and ZnMgO films: 12% off on 13 values (mark 10%); the changes are 39% off; 7 of 8 go the right way. This missed our marks.", "The dopant's share past which rock salt is lower than wurtzite, against where it first appears in films: 33% off on 4 values (mark 25%). This missed our marks. It's 49% against 35 to 40% in AlScN, 37% against 58% in ZnMgO, and 19% against 30% in AlCrN.", "Other dopants weren't checked, nor the effects of vacancies or strain.", "VASP's r²SCAN+rVV10 differs by 1% on 7 energies (of 339 meV per formula unit on average).", "In undoped crystals, on 33 energies (of 350 meV per formula unit on average), the differences from the RPA are 3% for r²SCAN+rVV10, 5% for r²SCAN, 9% for PBEsol, 6% for LDA and 4% for HSE06.", "A doped cell's stress-free phases are searched twice, the second time harder. So a lower form may remain.", "Another quasi-random arrangement of the dopants changed 36 energies between phases by 5% on average, and 27 meV per formula unit at most."], "energy_over_the_wurtzite_phase_meV_per_formula_unit": {"layered hexagonal (held flat)": {"r²SCAN+rVV10": 250.6, "r²SCAN": 256.5, "PBEsol": 203.9, "LDA": 204.6, "HSE06": 247.1, "methods_agree_on_the_sign": "yes"}, "rock salt": {"r²SCAN+rVV10": 391.0, "r²SCAN": 432.5, "PBEsol": 289.9, "LDA": 283.7, "HSE06": 394.0, "methods_agree_on_the_sign": "yes"}, "zinc blende": {"r²SCAN+rVV10": 76.7, "r²SCAN": 76.7, "PBEsol": 72.0, "LDA": 73.1, "HSE06": 81.9, "methods_agree_on_the_sign": "yes"}}, "lowest_of_these": {"r²SCAN+rVV10": "wurtzite", "r²SCAN": "wurtzite", "PBEsol": "wurtzite", "LDA": "wurtzite", "HSE06": "wurtzite"}, "changes": {"from": "AlN, stress-free", "the layered hexagonal (held flat) phase's energy over the wurtzite phase's, in meV per formula unit": {"r²SCAN+rVV10": 33.2, "r²SCAN": 29.1, "PBEsol": 19.2, "LDA": 23.4, "HSE06": 31.2, "methods_agree_on_the_sign": "yes"}, "the rock salt phase's energy over the wurtzite phase's, in meV per formula unit": {"r²SCAN+rVV10": 90.1, "r²SCAN": 90.3, "PBEsol": 81.2, "LDA": 89.7, "HSE06": 103.6, "methods_agree_on_the_sign": "yes"}, "the zinc blende phase's energy over the wurtzite phase's, in meV per formula unit": {"r²SCAN+rVV10": 28.8, "r²SCAN": 28.4, "PBEsol": 27.5, "LDA": 28.0, "HSE06": 29.6, "methods_agree_on_the_sign": "yes"}, "the wurtzite phase's gap, in eV": {"r²SCAN+rVV10": -1.02, "r²SCAN": -1.01, "PBEsol": -0.88, "LDA": -1.01, "HSE06": -1.02, "methods_agree_on_the_sign": "yes"}, "the wurtzite phase's last filled and first empty levels, in eV": {"HSE06": [0.2, -0.82]}}, "phases": {"wurtzite": {"search": "PET-MAD relaxed 51 starts, of which 51 kept this phase, and r²SCAN+rVV10 refined 2.", "r²SCAN+rVV10": {"a_A": 3.223, "c_A": 5.085, "c_over_a": 1.578, "mean_u": 0.3859, "least_and_most_buckling_of_a_column_A": [0.2, 0.7], "volume_per_cation_site_A3": 22.86, "by_element": {"Al": {"coordination": 4.0, "bond_A": 1.907, "bader_charge_e": 2.49}, "Dy": {"coordination": 4.0, "bond_A": 2.212, "bader_charge_e": 1.88}, "N": {"coordination": 3.7, "bond_A": 1.924, "bader_charge_e": -2.39}}}, "r²SCAN": {"a_A": 3.227, "c_A": 5.094}, "PBEsol": {"a_A": 3.229, "c_A": 5.083}, "LDA": {"a_A": 3.204, "c_A": 5.041}, "gap_eV": {"r²SCAN+rVV10": 3.87, "r²SCAN": 3.89, "PBEsol": 3.23, "LDA": 3.41, "HSE06": 4.61}}, "layered hexagonal (held flat)": {"r²SCAN+rVV10": {"a_A": 3.397, "c_A": 4.392, "c_over_a": 1.293, "mean_u": 0.5, "least_and_most_buckling_of_a_column_A": [0.0, 0.0], "volume_per_cation_site_A3": 21.94, "by_element": {"Al": {"coordination": 4.2, "bond_A": 1.955, "bader_charge_e": 2.51}, "Dy": {"coordination": 4.8, "bond_A": 2.223, "bader_charge_e": 1.87}, "N": {"coordination": 4.0, "bond_A": 1.976, "bader_charge_e": -2.4}}}, "r²SCAN": {"a_A": 3.413, "c_A": 4.369}, "PBEsol": {"a_A": 3.408, "c_A": 4.374}, "LDA": {"a_A": 3.382, "c_A": 4.332}, "gap_eV": {"r²SCAN+rVV10": 2.4, "r²SCAN": 2.71, "PBEsol": 1.97, "LDA": 1.87, "HSE06": 3.15}, "last_filled_and_first_empty_levels'_shifts_from_the_wurtzite_phase_eV": {"HSE06": [1.21, -0.26]}}, "rock salt": {"search": "PET-MAD relaxed 51 starts, of which 51 kept this phase, and r²SCAN+rVV10 refined 2.", "r²SCAN+rVV10": {"a_A": 4.238, "volume_per_cation_site_A3": 19.03, "by_element": {"Al": {"coordination": 5.4, "bond_A": 2.046, "bader_charge_e": 2.52}, "Dy": {"coordination": 5.8, "bond_A": 2.273, "bader_charge_e": 1.89}, "N": {"coordination": 5.3, "bond_A": 2.069, "bader_charge_e": -2.41}}}, "r²SCAN": {"a_A": 4.246}, "PBEsol": {"a_A": 4.239}, "LDA": {"a_A": 4.204}, "gap_eV": {"r²SCAN+rVV10": 2.44, "r²SCAN": 2.5, "PBEsol": 1.9, "LDA": 1.83, "HSE06": 3.17}, "last_filled_and_first_empty_levels'_shifts_from_the_wurtzite_phase_eV": {"HSE06": [0.92, -0.51]}}, "zinc blende": {"search": "PET-MAD relaxed 51 starts, of which 51 kept this phase, and r²SCAN+rVV10 refined 2.", "r²SCAN+rVV10": {"a_A": 4.509, "volume_per_cation_site_A3": 22.92, "by_element": {"Al": {"coordination": 4.0, "bond_A": 1.909, "bader_charge_e": 2.48}, "Dy": {"coordination": 4.0, "bond_A": 2.206, "bader_charge_e": 1.85}, "N": {"coordination": 3.7, "bond_A": 1.926, "bader_charge_e": -2.38}}}, "r²SCAN": {"a_A": 4.516}, "PBEsol": {"a_A": 4.516}, "LDA": {"a_A": 4.479}, "gap_eV": {"r²SCAN+rVV10": 3.35, "r²SCAN": 3.38, "PBEsol": 2.83, "LDA": 2.85, "HSE06": 4.05}, "last_filled_and_first_empty_levels'_shifts_from_the_wurtzite_phase_eV": {"HSE06": [-0.05, -0.61]}}}, "r²SCAN+rVV10_structure_of_the_wurtzite_phase": {"cell_A": [[9.668, 0.0, 0.0], [0.0, 11.163, 0.0], [0.0, 0.0, 10.169]], "fractional_positions": {"Al": "0.0028 0.0004 0.9994; 0.1618 0.2469 0.9977; 0.9968 0.1613 0.2471; 0.1610 0.4079 0.2451; 0.9921 0.0002 0.5004; 0.1539 0.2512 0.4971; 0.9966 0.1659 0.7490; 0.1602 0.4082 0.7540; 0.0094 0.5048 0.9948; 0.1579 0.7554 0.0035; 0.0045 0.6755 0.2490; 0.1560 0.9249 0.2468; 0.9938 0.4998 0.5084; 0.1519 0.7584 0.5024; 0.9950 0.6686 0.7502; 0.1554 0.9217 0.7552; 0.3276 0.9991 0.0014; 0.4989 0.2516 0.0065; 0.3283 0.1750 0.2442; 0.5086 0.4002 0.2494; 0.5064 0.2437 0.4929; 0.3280 0.1580 0.7533; 0.3295 0.4895 0.0148; 0.4972 0.7532 0.9980; 0.5047 0.9269 0.2545; 0.5112 0.7555 0.5122; 0.4994 0.9197 0.7511; 0.8333 0.2519 0.9925; 0.6712 0.1598 0.2561; 0.6757 0.9968 0.5023; 0.8333 0.2492 0.5071; 0.6679 0.1631 0.7423; 0.8409 0.4191 0.7534; 0.6653 0.4998 0.9987; 0.8456 0.7507 0.9962; 0.8412 0.9198 0.2553; 0.6777 0.5005 0.5130; 0.8353 0.7491 0.5081; 0.6771 0.6731 0.7541; 0.8417 0.9145 0.7466", "Dy": "0.3302 0.0051 0.4909; 0.5063 0.4000 0.7494; 0.3278 0.6725 0.2390; 0.3289 0.4906 0.4789; 0.3259 0.6715 0.7491; 0.6698 0.0026 0.9936; 0.8460 0.4126 0.2477; 0.6698 0.6742 0.2472", "N": "0.9973 0.0043 0.1872; 0.1566 0.2461 0.1847; 0.9935 0.1633 0.4392; 0.1283 0.4053 0.4282; 0.9973 0.0056 0.6884; 0.1622 0.2444 0.6901; 0.9977 0.1651 0.9369; 0.1666 0.4110 0.9428; 0.0297 0.5190 0.1784; 0.1466 0.7705 0.1851; 0.9963 0.6631 0.4407; 0.1393 0.9129 0.4308; 0.0041 0.5011 0.6975; 0.1371 0.7664 0.6869; 0.0046 0.6659 0.9359; 0.1647 0.9189 0.9441; 0.3303 0.0063 0.2010; 0.5056 0.2373 0.1926; 0.3278 0.1990 0.4282; 0.5335 0.4045 0.4420; 0.3252 0.9938 0.7084; 0.4947 0.2133 0.6748; 0.3324 0.1673 0.9447; 0.4949 0.4167 0.9638; 0.3359 0.4693 0.2079; 0.5000 0.7801 0.1765; 0.3322 0.6931 0.4691; 0.5234 0.9103 0.4400; 0.3151 0.4840 0.6922; 0.5231 0.7612 0.6962; 0.3276 0.6601 0.9787; 0.4779 0.9097 0.9341; 0.6731 0.9988 0.2113; 0.8312 0.2264 0.1785; 0.6735 0.1618 0.4447; 0.8340 0.4148 0.4665; 0.6732 0.9975 0.6990; 0.8328 0.2514 0.6947; 0.6620 0.1935 0.9255; 0.8396 0.4204 0.9476; 0.6528 0.4894 0.1807; 0.8559 0.7642 0.1819; 0.6698 0.6641 0.4651; 0.8351 0.9122 0.4459; 0.6878 0.5114 0.7000; 0.8370 0.7518 0.6941; 0.6697 0.6700 0.9483; 0.8577 0.9075 0.9306"}}, "run_times": ["one phase's search with PET-MAD, and its r²SCAN+rVV10 relaxations in our DFT code, 6 runs (96 atoms): 105 to 273 s each on 8 vCPUs (AMD EPYC, Intel Xeon).", "one route's r²SCAN+rVV10 relaxations and elastic bands in our DFT code, with starts and steps from PET-MAD (96 atoms): 589 s on 8 vCPUs (Intel Xeon).", "r²SCAN+rVV10 single points in our DFT code, with a search for lower electronic states and Bader charges (96 atoms): 578 s on 8 vCPUs (Intel Xeon).", "the phases, bands and saddle relaxed again in r²SCAN, in our DFT code, with steps from PET-MAD (96 atoms): 1,355 s on 8 vCPUs (Intel Xeon).", "r²SCAN single points in our DFT code, with a search for lower electronic states (96 atoms): 195 s on 8 vCPUs (AMD EPYC).", "the phases, bands and saddle relaxed again in PBEsol, in our DFT code, with steps from PET-MAD (96 atoms): 434 s on 8 vCPUs (Intel Xeon).", "PBEsol single points in our DFT code, with a search for lower electronic states (96 atoms): 399 s on 8 vCPUs (Intel Xeon).", "the phases, bands and saddle relaxed again in LDA, in our DFT code, with steps from PET-MAD (96 atoms): 818 s on 8 vCPUs (Intel Xeon).", "LDA single points in our DFT code, with a search for lower electronic states (96 atoms): 272 s on 8 vCPUs (Intel Xeon).", "HSE06 single points in our DFT code, with a search for lower electronic states (96 atoms): 33 s on one H100."]}